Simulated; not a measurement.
{"formula": "BeAl6O10", "space_group": "P2_1/c", "property": "relaxed structure and ground state", "method": {"name": "revPBE", "program": "dft", "in_general": "The crystal is relaxed with density functional theory in a plane-wave PAW code, using revPBE, a GGA functional, with spin. DFT starts from a learned potential's guess (PET-MAD or PET-OMat) where that lies near the starting structure, and from the starting structure too where the guess goes far. A few collinear magnetic orders are tried wherever a moment survives, and the relaxation keeps the starting symmetry unless such an order lowers it. All this is at 0 K, for perfectly ordered crystals, without zero-point energy, spin–orbit coupling, a Hubbard U or long-range dispersion forces."}, "values": {"volume_Å3_per_atom": 9.09, "density_g_per_cm3": 3.56, "formation_energy_eV_per_atom": -2.787, "band_gap_eV": 5.12, "least_direct_gap_eV": 5.13, "magnetic_order": "none"}, "structure": {"cell": {"a": 9.065, "b": 14.047, "c": 9.704, "beta": 90.02}, "sites": [["Be", "4e", 0.1566, 0.1446, 0.1254], ["Be", "4e", 0.3434, 0.6457, 0.3722], ["Al", "4e", 0.0593, 0.1499, 0.4581], ["Al", "4e", 0.1224, 0.6405, 0.5452], ["Al", "4e", 0.1286, 0.5415, 0.2794], ["Al", "4e", 0.1293, 0.7485, 0.2951], ["Al", "4e", 0.1406, 0.5418, 0.8074], ["Al", "4e", 0.1454, 0.1554, 0.7895], ["Al", "4e", 0.3535, 0.6551, 0.0385], ["Al", "4e", 0.3653, 0.0395, 0.0298], ["Al", "4e", 0.3657, 0.0426, 0.5584], ["Al", "4e", 0.3709, 0.2482, 0.0462], ["Al", "4e", 0.3774, 0.1406, 0.2949], ["Al", "4e", 0.4429, 0.6491, 0.7046], ["O", "4e", 0.0002, 0.0593, 0.8507], ["O", "4e", 0.0041, 0.743, 0.6319], ["O", "4e", 0.0091, 0.0504, 0.362], ["O", "4e", 0.0089, 0.6557, 0.8704], ["O", "4e", 0.0186, 0.6464, 0.3773], ["O", "4e", 0.2414, 0.6488, 0.711], ["O", "4e", 0.2441, 0.0553, 0.7092], ["O", "4e", 0.2457, 0.1497, 0.971], ["O", "4e", 0.2444, 0.2378, 0.2054], ["O", "4e", 0.2483, 0.5561, 0.4468], ["O", "4e", 0.2494, 0.0541, 0.1993], ["O", "4e", 0.2526, 0.6512, 0.2187], ["O", "4e", 0.255, 0.7383, 0.4542], ["O", "4e", 0.2591, 0.552, 0.9607], ["O", "4e", 0.2606, 0.1501, 0.4609], ["O", "4e", 0.4814, 0.1489, 0.1293], ["O", "4e", 0.4916, 0.1532, 0.6217], ["O", "4e", 0.493, 0.5501, 0.6074], ["O", "4e", 0.4961, 0.2432, 0.3839], ["O", "4e", 0.4971, 0.5597, 0.1041]], "relaxed_in": "revPBE", "starting_structure": "a measured one from the Crystallography Open Database", "before_relaxation": {"space_group": "P2_1/c", "cell": {"a": 8.924, "b": 13.812, "c": 9.548, "beta": 90.03}, "sites": [["Be", "4e", 0.1557, 0.1441, 0.1254], ["Be", "4e", 0.3444, 0.645, 0.3722], ["Al", "4e", 0.0586, 0.1494, 0.4588], ["Al", "4e", 0.1229, 0.6407, 0.5451], ["Al", "4e", 0.1289, 0.5412, 0.2797], ["Al", "4e", 0.1301, 0.7484, 0.2944], ["Al", "4e", 0.1405, 0.542, 0.8074], ["Al", "4e", 0.1456, 0.1559, 0.7904], ["Al", "4e", 0.3535, 0.6554, 0.0389], ["Al", "4e", 0.3653, 0.0397, 0.0301], ["Al", "4e", 0.3657, 0.0426, 0.5586], ["Al", "4e", 0.3702, 0.2484, 0.0456], ["Al", "4e", 0.3768, 0.1405, 0.2951], ["Al", "4e", 0.4433, 0.6489, 0.7055], ["O", "4e", 0.0005, 0.059, 0.852], ["O", "4e", 0.0046, 0.7432, 0.6312], ["O", "4e", 0.008, 0.0497, 0.3624], ["O", "4e", 0.0087, 0.6556, 0.8692], ["O", "4e", 0.02, 0.6464, 0.3767], ["O", "4e", 0.2416, 0.6487, 0.7108], ["O", "4e", 0.245, 0.0557, 0.7097], ["O", "4e", 0.2454, 0.1501, 0.9704], ["O", "4e", 0.2447, 0.2379, 0.206], ["O", "4e", 0.2482, 0.5555, 0.4472], ["O", "4e", 0.2492, 0.0535, 0.1999], ["O", "4e", 0.2531, 0.651, 0.2179], ["O", "4e", 0.2548, 0.7387, 0.4546], ["O", "4e", 0.259, 0.552, 0.961], ["O", "4e", 0.2604, 0.1498, 0.461], ["O", "4e", 0.4797, 0.1485, 0.1285], ["O", "4e", 0.4919, 0.1533, 0.6204], ["O", "4e", 0.4936, 0.5497, 0.608], ["O", "4e", 0.4957, 0.2431, 0.3832], ["O", "4e", 0.4972, 0.5592, 0.1052]]}}, "measured": ["The calculation began from the structure of COD 1531069 (Alimpiev et al., Journal of Crystal Growth, 2002)."], "notes_on_the_results": {"notes": ["Relaxed BeAl₆O₁₀: space group P2_1/c, 136 atoms in the primitive cell, 9.09 Å³ per atom, 3.56 g/cm³", "Neighbours: Be1 and Be2 have 4 O at 1.59 to 1.72 Å [BeO₄ tetrahedron, angles 97 to 122°]. Al1 and Al12 have 4 O at 1.74 to 1.83 Å [AlO₄ tetrahedron, angles 106 to 117°]. Al2, Al3, Al4, Al8, Al10 and Al11 have 6 O at 1.85 to 2.10 Å [AlO₆ octahedron, uneven bonds, angles 79 to 104°]. Al5, Al6, Al7 and Al9 have 6 O at 1.84 to 2.09 Å [AlO₆ octahedron, uneven bonds, angles 76 to 105°]. O1, O2, O4, O17, O19 and O20 have 4 Al at 1.78 to 2.09 Å. O3 and O18 have 3 Al at 1.74 to 1.87 Å. O5, O8, O9, O10, O11, O12, O13 and O16 have 1 Be at 1.59 to 1.72 Å and 3 Al at 1.87 to 2.10 Å. O6 and O15 have 4 Al at 1.83 to 2.02 Å. O7 and O14 have 3 Al at 1.84 to 1.90 Å. The shortest Be–Al distance is 2.53 Å and Al–Al 2.74 Å.", "Formation energy: −2.787 eV per atom, from hcp Be (space group P6_3/mmc), fcc Al (space group Fm-3m) and O₂ molecules.", "Magnetism: no moments survive from a start with parallel spins.", "Band gap (revPBE): 5.12 eV, indirect, from a point near k = (0.17, 0, 0.33) to Γ. At their nearest, the two edges' k-points lie 0.24 Å⁻¹ apart. The least direct gap is 5.13 eV, at Γ. Here k is in the reciprocal axes of the conventional cell."]}, "run_times": {"this_calculation": ["The learned potential PET-MAD, first guess at the structure, which DFT may not use (136 atoms): 37 s on 4 vCPUs (AMD EPYC).", "revPBE single point, 2 runs (136 atoms): 32 s (36 k-points) and 46 s (8 k-points, spin-polarised) on 16 vCPUs.", "revPBE relaxation (136 atoms, 8 k-points, 6 steps): 28 s on 16 vCPUs (AMD EPYC).", "revPBE single point with band energies, 2 runs (136 atoms, 8 k-points): 41 s (bands at 21 k-points) and 61 s (bands at 35 k-points) on 16 vCPUs (Intel Xeon).", "Together these used 58 vCPU-minutes."]}}